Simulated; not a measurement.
{"formula": "Cs4Zn3F10", "space_group": "Cmce", "property": "effective masses", "method": {"name": "r²SCAN without spin–orbit coupling or phonons, as the bare bands' conductivity masses, averaged over each edge's carriers at 300 K", "program": "The DFT code and BoltzTraP2 26.3.1", "known_error": "We have no test on bands as narrow as its holes', whose masses depend strongly on the functional, and whose real carriers often hop as small polarons, while in our tests the electrons' masses of 12 semiconductors were 8% off HSE06's."}, "notes": ["A carrier's mass is the harmonic mean over directions.", "The distance to the next band is the least at one k-point, among the states within 0.1 eV of the edge.", "A density-of-states mass gives the effective density of states at 300 K, and can lie under the conductivity mass where a band isn't parabolic.", "Values are capped at 50 mₑ. A heavier mass is only rough, and the interpolation's noise can make it far too light.", "Coordinates of k are in the reciprocal axes of the conventional cell.", "The remaining notes are on the crystal's structure and ground state.", "The gap of a halide in r²SCAN is typically 25 to 35% too narrow, by our tests."], "values": {"electron_mass_mₑ": 0.49, "electron_masses_by_direction_mₑ": {"along c": 0.47, "along a": 0.49, "along b": 0.49}, "electron_density_of_states_mass_mₑ": 0.48, "effective_density_of_conduction_states_at_300_K_per_cm3": 8.3e+18, "conduction_bottom_at": "Γ", "distance_to_the_next_conduction_band_eV": 0.75, "hole_mass_mₑ": 38, "hole_masses_by_direction_mₑ": {"along c": 23, "along a": 41, "along b": "over 50"}, "hole_density_of_states_mass_mₑ": 21, "effective_density_of_valence_states_at_300_K_per_cm3": 2.5e+21, "valence_top_at": "zone-boundary point k = (0, 1, 0)", "distance_to_the_next_valence_band_eV": 0.0}, "structure": {"cell": {"a": 6.199, "b": 14.524, "c": 13.796}, "sites": [["Cs", "8f", 0, 0.0446, 0.3612], ["Cs", "8f", 0, 0.2442, 0.1091], ["Zn", "4a", 0, 0, 0], ["Zn", "8f", 0, 0.1208, 0.8444], ["F", "8e", 0.25, 0.3873, 0.25], ["F", "8f", 0, 0.0247, 0.145], ["F", "8f", 0, 0.2467, 0.352], ["F", "16g", 0.2143, 0.0995, 0.9626]], "relaxed_in": "r²SCAN", "starting_structure": "a measured one from the Crystallography Open Database"}, "ground_state": {"method": "r²SCAN", "program": "dft", "energy_above_hull_meV_per_atom": 0, "magnetic_order": "none"}, "notes_on_the_results": {"notes": ["The valence band comes within 0.02 eV of its top at Γ too.", "Holes, whose edge lies at the zone-boundary point k = (0, 1, 0): 22.6 mₑ along c, 41.1 along a and 110 along b, with a harmonic mean of 38.5. Their band comes within 0.02 eV of that edge at Γ, where the gap counts as direct. Their density-of-states mass, with all bands and valleys, is 21.4 mₑ. At the edge's own wavevector, the next band lies 0.08 eV lower. Among the states within 0.1 eV of the edge, that vertical distance falls to zero."]}, "run_times": {"this_property": ["r²SCAN single point with band energies, 6 runs (34 atoms, 16 k-points): from 13 s (bands at 23 k-points) to 2.0 min (bands at 320 k-points) on 16 vCPUs (AMD EPYC), summing to 4.5 min.", "r²SCAN single point with band energies (34 atoms, 16 k-points, bands at 1 k-point): 26 s on 4 vCPUs (AMD EPYC).", "BoltzTraP2, band interpolation and Boltzmann transport (34 atoms, 12 bands, 254 irreducible k-points): 15 s on 4 vCPUs (Intel Xeon).", "Together these used 76 vCPU-minutes."]}}